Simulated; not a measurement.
{"formula": "Sr2MgZn3Si4", "space_group": "P-4m2", "property": "orbital make-up of the electronic states", "method": {"name": "r²SCAN, with Löwdin's projections of the states", "program": "our DFT code", "known_error": "In our tests on 61 crystals, our DFT code and VASP agreed within 0.05 eV on a centre and 1 point on a share nine times in ten, but another choice of orbitals often changes a share by 10 to 60% of itself, and typically moves a centre by 0.1 eV, or by 0.3 for an early metal's d and 0.7 for a metal's p."}, "notes": ["Our DFT code projects the states on free atoms' orbitals, made orthogonal by Löwdin's method, and our own script averages over energy, so counts and shares are approximate.", "A shell's centre is the mean energy of the middle 80% of its filled states, over all its element's atoms, and its marks are the means around their 10% and 90% points. Its count includes its share of the bonds, so a formally empty shell has one too.", "In our tests against measurement (in arXiv:1505.05245 and arXiv:2007.11150), r²SCAN put the d states of Zn and Cd 1.6 to 3.2 eV too high.", "Energies are from the Fermi level, and states are counted down to −17 eV. A shell may have gaps between its marks, so its centre is a mean and needn't be a level. Weight in a distant band can pull a mark far out, and the centre too.", "Densities of states are of both spins, and are converged to about 5%, except beside narrow peaks and in dips. Those at the Fermi level are averaged over about 0.1 eV, so beside a steep edge they take in its tail.", "The rest of the states lies in shells that aren't named, such as most elements' outer s, or in no orbital, as between the atoms. Most metals' empty p shells aren't projected on, so their neighbours' counts and shares take in part of that weight.", "The empty d shell of Sr is projected on for the shares, and not for the counts.", "The d shell of Sr is wide enough to take in part of the neighbours' states, so its weight at the Fermi level can be too high."], "values": {"filled_shells": {"Zn 3d": {"electrons_per_atom": 9.9, "centre_eV": -7.75, "lower_mark_eV": -8.2, "upper_mark_eV": -7.3}, "Si 3p": {"electrons_per_atom": 3.8, "centre_eV": -2.71, "lower_mark_eV": -6.4, "upper_mark_eV": -0.8}}, "states_at_the_fermi_level_per_eV_per_atom": 0.2, "mean_states_per_eV_per_atom_in_ranges_from_the_fermi_level": {"−1.5 to 0 eV": 0.33, "−0.3 to 0 eV": 0.17, "0 to 0.3 eV": 0.18, "0 to 1.5 eV": 0.24}, "shares_at_the_fermi_level_percent": {"Si 3p": 69, "Sr 4d": 13, "Zn 3d": 2, "the rest": 16}, "states_at_the_fermi_level_per_eV_per_atom_of_its_element": {"Sr 4d": 0.13, "Zn 3d": 0.013, "Si 3p": 0.35}}, "structure": {"cell": {"a": 4.306, "c": 10.721}, "sites": [["Sr", "2g", 0, 0.5, 0.257], ["Mg", "1a", 0, 0, 0], ["Zn", "1b", 0.5, 0.5, 0], ["Zn", "2g", 0, 0.5, 0.6293], ["Si", "1c", 0.5, 0.5, 0.5], ["Si", "1d", 0, 0, 0.5], ["Si", "2g", 0, 0.5, 0.8583]], "relaxed_in": "r²SCAN", "starting_structure": "a calculated one from the Alexandria database"}, "ground_state": {"method": "r²SCAN", "program": "our DFT code", "energy_above_hull_meV_per_atom": 49, "magnetic_order": "none"}, "notes_on_the_results": {"notes": ["Within 1.5 eV of the Fermi level the density of states, per eV and atom and averaged over about 0.1 eV, is highest (0.52) at the lower end of that range. Within 1.5 eV of the Fermi level it is lowest (0.10) at +0.45 eV."]}, "run_times": {"this_property": ["Our DFT code, r²SCAN single point with density of states, 2 runs (10 atoms, 256 k-points, 1,350-point k-mesh for the density of states): 21 to 23 s each on 16 vCPUs (AMD EPYC).", "Of these, the runs added for the analysis of the shells (methods run: r²SCAN) used 5.6 vCPU-minutes.", "Of these, the runs added for the analysis of the Fermi level (methods run: r²SCAN) used 6.1 vCPU-minutes.", "A calculation may also rest on runs that weren't added for it."]}}